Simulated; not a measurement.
{"formula": "ZnGa2S4", "space_group": "I-4", "property": "point defect", "of": {"defect": "S on Ga's site", "site": ["Ga", "2c", 0, 0.5, 0.25]}, "method": {"name": "HSE06 supercell at one k-point, with the atoms held where r²SCAN left them after a search in PBEsol, and corrected for its size", "program": "VASP 6.6.1, with our DFT code for the band gap and the permittivities, and pydefect 0.10.1 for the correction", "known_error": "This sort of defect wasn't checked systematically, but donors' levels deeper than 0.1 eV were 0.3 eV from measured ones on average, and anion vacancies' 0.5 eV; it binds localised holes less deeply than our study in r²SCAN, by up to 2 eV in the widest gaps."}, "notes": ["Only the nearest neighbours are listed, so longer bonds may be left out.", "The remaining notes are on the crystal's structure and ground state.", "The gap in r²SCAN is typically 20 to 30% too narrow, by our tests."], "caution": "Some of these results are doubtful; see the notes after them.", "values": {"host_band_gap_eV": 3.54, "stable_charges": [3, 1, 0, -1, -2, -3], "further_charges_may_be_stable": true, "transition_levels": [{"charges": "+3/+1", "above_valence_band_eV": 0.3, "below_conduction_band_eV": 3.24}, {"charges": "+1/0", "above_valence_band_eV": 0.98, "below_conduction_band_eV": 2.56}, {"charges": "0/-1", "above_valence_band_eV": 1.77, "below_conduction_band_eV": 1.77}, {"charges": "-1/-2", "above_valence_band_eV": 2.99, "below_conduction_band_eV": 0.55}, {"charges": "-2/-3", "above_valence_band_eV": 3.0, "below_conduction_band_eV": 0.55}]}, "structure": {"cell": {"a": 5.311, "c": 10.399}, "sites": [["Zn", "2a", 0, 0, 0], ["Ga", "2b", 0, 0, 0.5], ["Ga", "2c", 0, 0.5, 0.25], ["S", "8g", 0.241, 0.2503, 0.6301]], "relaxed_in": "r²SCAN", "starting_structure": "a calculated one from the Materials Project"}, "ground_state": {"method": "r²SCAN", "program": "our DFT code", "energy_above_hull_meV_per_atom": 0, "magnetic_order": "none"}, "notes_on_the_results": {"notes": ["Charges from +3 to −3 were calculated, in a supercell of 56 atoms whose images lie 10.6 Å apart. There, at one mean-value k-point, away from Γ, VASP relaxed 22 defect structures with PBEsol, and then, with r²SCAN, the best at each charge that the defect held. A relaxation stops, often at its first step in the second functional, once it is predicted to gain under 4 meV more in the first or 8 meV in the second, and that gain is counted. One that runs out of steps may have up to 50 meV left. The size correction (after Kumagai and Oba) uses a static permittivity of 8.4 to 8.9 by axis. Of two sites it is on the one that is lowest at a charge of +3, by 0.13 eV in PBEsol. Its other charges were started only there, and on another site its levels may differ.", "VASP then ran HSE06 on eight of the defect's structures and on the perfect cell, with the atoms held. Those are the states that were stable in r²SCAN or might become so, and the hybrid hasn't tested any other charge. The valence-band top is the perfect cell's highest level, moved by r²SCAN's step from its k-point to the true top, and the gap of 3.5 eV is HSE06's by our DFT code.", "As the Fermi level rises through the gap, the defect's charge seems to go from +3 to +1, then 0, then −1, then −2, then −3. (+3/+1) lies 0.30 eV above the valence-band top and 3.24 eV below the conduction-band bottom. It takes more than one electron at once, but there the charge +2 lies 0.02 eV higher, so near that a negative U isn't shown. (+1/0) lies 0.98 eV above the valence-band top and 2.56 eV below the conduction-band bottom. (0/−1) lies 1.77 eV above the valence-band top and 1.77 eV below the conduction-band bottom. (−1/−2) lies 2.99 eV above the valence-band top and 0.55 eV below the conduction-band bottom. (−2/−3) lies 3.00 eV above the valence-band top and 0.55 eV below the conduction-band bottom.", "Counting from the valence-band top, the study from r²SCAN's energies, in the same gap, has (+3/+2) at 0.04 eV; (+2/+1) at 0.18 eV; (+1/0) unsettled at 1.06 eV; (0/−1) at 1.82 eV; (−1/−2) at 2.89 eV; (−2/−3) at 3.01 eV. That study's energy at a charge of 0 isn't plain r²SCAN's, whose self-interaction tends to spread a carrier. The trapped hole's energy is taken from its orbital, as calculated in the same structure without that carrier.", "At a charge of +3, it has 4 S at 2.07 Å, where Ga had 4 S at 2.28 Å. At a charge of +1, it has 2 S at 2.08 to 2.16 Å, where Ga had 4 S at 2.28 Å (of which 2 S are now 2.60 Å away). At a charge of 0, with one unpaired electron and 84% of the atoms' spin on three S, it has 2 S at 2.08 Å, where Ga had 4 S at 2.28 Å (of which 2 S are now 2.87 Å away), and lies 0.5 Å off the site. At a charge of −1, it has 3 S at 2.12 to 2.56 Å, where Ga had 4 S at 2.28 Å (of which 1 S is now 3.24 Å away), and lies 0.8 Å off the site. At a charge of −2, with one unpaired electron and 61% of the atoms' spin on one S, it has 2 S at 2.22 to 2.51 Å, where Ga had 4 S at 2.28 Å (of which 2 S are now 2.87 to 3.21 Å away), and lies 1.0 Å off the site.", "With self-interaction taken out, the study in r²SCAN traps a hole 1.82 eV from the valence-band top, at a charge of 0. Methods can differ by half an eV or more on such a carrier, even on one structure.", "The study in r²SCAN has these doubts, which the hybrid hasn't tested. A separate search, for the crystal's doping limits, found this defect lower, with a formation energy at the valence-band top of 1.09 eV at a charge of +2, though perhaps on another site. So a stable charge or a level may be missing or wrong here.", "The charge −2 is stable by only 0.01 eV, which is within this method's error, so it may not be stable at all. HSE06 often makes so wide a gap too narrow, by a few tenths of an eV or, in the widest, by over 2 eV, so levels may lie further from one edge or both than is given, and one just inside the true gap may be missed."]}, "run_times": {"this_property": ["Our DFT code, r²SCAN single point (7 atoms, 75 k-points): 6 s on 4 vCPUs (AMD EPYC).", "Our DFT code, HSE06 single point with band energies (7 atoms, 75 k-points, bands at 3 k-points): 35 s on 16 vCPUs (AMD EPYC).", "Our DFT code, r²SCAN single point with band energies (7 atoms, 128 k-points, bands at 4 k-points): 7 s on 4 vCPUs (AMD EPYC).", "Our DFT code, r²SCAN DFPT Γ-point phonons, permittivity and Born charges with their ground state (7 atoms, 5×5×5 k-mesh, further k-points of its own for the field's response): 15 s on 16 vCPUs (AMD EPYC).", "pydefect, finite-size charge corrections, 39 runs: 2 to 4 s each on 4 vCPUs, summing to 1.8 min.", "Its runs, timed or not, include those on the perfect crystal, and the semilocal search for the defect's structures."]}}